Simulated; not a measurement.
{"formula": "In6ReO12", "space_group": "R-3", "property": "phonon spectrum", "method": {"name": "harmonic phonons by finite displacements in r²SCAN", "program": "The DFT code for the forces and phonopy 4.13 for the interpolation, with our own scripts for the force constants and sums", "known_error": "In our tests of r²SCAN on magnetic insulators, mostly with a U, the highest optical frequency at Γ, without any longitudinal shift, was typically 1% from the measured one and at worst 35% (17 crystals), and the entropy, which lacks the spins' part, up to 22% too low (4)."}, "notes": ["The force constants are from frozen waves at 4 distinct wavevectors, on a superlattice that is at least 12 Å across.", "The LO–TO splitting is from Born charges and ε∞ found by perturbation theory with PBEsol+U, on the crystal as relaxed in PBEsol+U, with a U of 2.5 eV on Re, so the longitudinal modes and the highest frequency are less sure than the rest.", "The sums over the modes are given whether or not the crystal survives to each temperature, and leave out anharmonicity, thermal expansion and the spins' part.", "An instability between the calculated wavevectors could be missed, as could a weak one to a uniform strain.", "The Debye temperature is that of a Debye spectrum with the same mean frequency, and can lie far from the usual one, which rests on the sound waves.", "The dispersion's lines are in the reciprocal axes of the conventional cell, and run from Γ up to the wave that doubles the primitive cell. A point with * is interpolated, which is least sure for the lowest branches, and can make a real mode imaginary. At ζ = 0 the longitudinal modes have their shift for that direction.", "Wavevectors q are in the reciprocal axes of the conventional cell. After ≡ comes the shortest equivalent one.", "The values leave out spin–orbit coupling.", "The remaining notes are on the crystal's structure and ground state.", "The magnetic orders were compared without spin–orbit coupling, which is strong on Re, and can change which is lowest.", "r²SCAN can choose the wrong magnetic order, or give one to a crystal that really has none."], "caution": "The crystal's structure or ground state is in some doubt; see the notes after the results.", "structure": {"cell": {"a": 9.528, "c": 8.928}, "sites": [["In", "18f", 0.0329, 0.2482, 0.645], ["Re", "3a", 0, 0, 0], ["O", "18f", 0.0155, 0.177, 0.8838], ["O", "18f", 0.0198, 0.2185, 0.3943]], "relaxed_in": "r²SCAN", "starting_structure": "a calculated one from the Materials Project"}, "values": {"has_imaginary_modes": false, "highest_frequency_cm-1": 782, "optical_frequencies_at_gamma_cm-1": [81, 81, 100, 105, 105, 107, 107, 118, 130, 134, 134, 169, 180, 184, 184, 193, 207, 207, 223, 236, 244, 244, 266, 266, 303, 303, 308, 339, 347, 347, 360, 360, 382, 394, 394, 419, 446, 446, 455, 490, 494, 494, 511, 515, 515, 570, 570, 604, 604, 620, 621, 666, 666, 782], "frequencies_at_zone_boundary_cm-1": {"q = (0, 1/2, 1) ≡ (1/2, 1/2, 0)": [28, 75, 79, 87, 91, 99, 105, 108, 116, 126, 127, 138, 139, 142, 142, 160, 161, 182, 197, 203, 215, 216, 238, 249, 253, 271, 287, 299, 314, 322, 328, 347, 347, 355, 358, 388, 390, 404, 426, 443, 449, 471, 473, 488, 488, 516, 541, 542, 575, 594, 600, 606, 637, 654, 658, 700, 775], "q = (1/2, 0, 1/2)": [45, 64, 73, 81, 87, 97, 99, 103, 108, 126, 126, 131, 137, 140, 148, 170, 176, 184, 190, 212, 214, 230, 243, 253, 255, 260, 284, 298, 304, 323, 328, 348, 354, 358, 368, 391, 395, 419, 422, 431, 454, 459, 478, 498, 508, 515, 529, 564, 573, 588, 593, 604, 616, 658, 663, 695, 776], "q = (0, 0, 3/2) ≡ (0, 1, 1/2)": [64, 74, 74, 81, 81, 94, 96, 115, 115, 126, 126, 137, 137, 139, 156, 156, 173, 178, 178, 197, 214, 216, 246, 246, 268, 268, 270, 303, 303, 332, 332, 337, 343, 353, 353, 407, 408, 408, 416, 438, 438, 451, 471, 471, 489, 509, 509, 570, 574, 574, 613, 645, 661, 661, 665, 665, 778]}, "dispersion_cm-1": {"(ζ, 0, 0)": {"ζ = 0": [0, 0, 0, 81, 81, 100, 105, 105, 107, 116, 118, 130, 134, 169, 170, 180, 184, 193, 207, 207, 212, 223, 236, 244, 247, 266, 266, 303, 303, 308, 339, 347, 349, 360, 382, 394, 394, 419, 420, 446, 446, 455, 490, 494, 511, 515, 515, 532, 570, 588, 604, 620, 621, 666, 666, 673, 782], "ζ = 3/4*": [44, 63, 73, 85, 91, 93, 106, 109, 115, 123, 128, 134, 139, 140, 156, 162, 179, 184, 190, 193, 204, 226, 244, 248, 262, 263, 283, 312, 316, 320, 330, 340, 354, 357, 364, 381, 384, 409, 430, 453, 456, 459, 465, 478, 497, 510, 532, 552, 572, 586, 601, 619, 624, 648, 677, 693, 775], "ζ = 3/2": [28, 75, 79, 87, 91, 99, 105, 108, 116, 126, 127, 138, 139, 142, 142, 160, 161, 182, 197, 203, 215, 216, 238, 249, 253, 271, 287, 299, 314, 322, 328, 347, 347, 355, 358, 388, 390, 404, 426, 443, 449, 471, 473, 488, 488, 516, 541, 542, 575, 594, 600, 606, 637, 654, 658, 700, 775]}, "(ζ, ζ, 0)": {"ζ = 0": [0, 0, 0, 81, 81, 100, 105, 105, 107, 116, 118, 130, 134, 169, 170, 180, 184, 193, 207, 207, 212, 223, 236, 244, 247, 266, 266, 303, 303, 308, 339, 347, 349, 360, 382, 394, 394, 419, 420, 446, 446, 455, 490, 494, 511, 515, 515, 532, 570, 588, 604, 620, 621, 666, 666, 673, 782], "ζ = 1/3*": [32, 62, 68, 87, 90, 102, 105, 109, 111, 123, 124, 135, 138, 147, 155, 169, 173, 181, 187, 207, 213, 219, 237, 249, 256, 272, 294, 297, 303, 322, 328, 336, 348, 355, 369, 376, 395, 419, 429, 441, 446, 465, 476, 482, 505, 510, 533, 540, 577, 595, 597, 610, 633, 655, 659, 696, 777], "ζ = 1/2": [28, 75, 79, 87, 91, 99, 105, 108, 116, 126, 127, 138, 139, 142, 142, 160, 161, 182, 197, 203, 215, 216, 238, 249, 253, 271, 287, 299, 314, 322, 328, 347, 347, 355, 358, 388, 390, 404, 426, 443, 449, 471, 473, 488, 488, 516, 541, 542, 575, 594, 600, 606, 637, 654, 658, 700, 775]}, "(0, 0, ζ)": {"ζ = 0": [0, 0, 0, 81, 81, 102, 105, 105, 107, 107, 118, 130, 134, 134, 170, 180, 184, 184, 195, 207, 207, 223, 237, 244, 244, 266, 266, 303, 303, 339, 347, 347, 360, 360, 378, 394, 394, 416, 446, 446, 453, 455, 490, 494, 494, 515, 515, 562, 570, 570, 604, 604, 621, 660, 666, 666, 782], "ζ = 3/4*": [48, 48, 77, 80, 80, 96, 105, 105, 124, 126, 126, 132, 132, 153, 156, 166, 166, 176, 192, 211, 211, 221, 244, 244, 271, 271, 274, 301, 301, 338, 338, 344, 357, 357, 358, 393, 393, 393, 443, 454, 454, 466, 472, 472, 497, 529, 529, 567, 567, 572, 603, 603, 609, 648, 687, 687, 773], "ζ = 3/2": [64, 74, 74, 81, 81, 94, 96, 115, 115, 126, 126, 137, 137, 139, 156, 156, 173, 178, 178, 197, 214, 216, 246, 246, 268, 268, 270, 303, 303, 332, 332, 337, 343, 353, 353, 407, 408, 408, 416, 438, 438, 451, 471, 471, 489, 509, 509, 570, 574, 574, 613, 645, 661, 661, 665, 665, 778]}}, "density_of_states": {"bin_width_cm-1": 40, "percent_of_modes": [1, 5, 11, 10, 7, 5, 7, 6, 7, 5, 5, 7, 5, 4, 5, 4, 4, 2, 0, 2]}, "mean_frequency_cm-1": 328, "mean_frequency_by_element_cm-1": {"In": 163, "Re": 190, "O": 423}, "debye_temperature_of_the_mean_frequency_K": 630, "widest_gap_cm-1": 72, "branch_groups": [{"branches": 56, "range_cm-1": [0, 700], "kinetic_energy_percent": {"O": 63, "In": 32}}, {"branches": 1, "range_cm-1": [772, 782], "kinetic_energy_percent": {"O": 100}}], "zero_point_energy_meV_per_atom": 61.1, "vibrational_free_energy_meV_per_atom": {"50 K": 61, "100 K": 59, "200 K": 48, "298 K": 29, "600 K": -65, "1000 K": -247}, "vibrational_entropy_J_per_K_mol_atoms": {"50 K": 1.9, "100 K": 6.2, "200 K": 14.7, "298 K": 21.9, "600 K": 37.1, "1000 K": 49.4}, "isochoric_heat_capacity_J_per_K_mol_atoms": {"50 K": 3.8, "100 K": 8.9, "200 K": 16.0, "298 K": 19.7, "600 K": 23.3, "1000 K": 24.3}, "isochoric_specific_heat_at_298_K_J_per_g_K": 0.351, "mean_on_site_force_constant_N_per_m": {"In": 249, "Re": 583, "O": 195}, "rms_displacement_along_one_axis_at_298_K_Å": {"In": 0.08, "Re": 0.058, "O": 0.094}, "rms_displacement_along_one_axis_at_0_K_Å": {"In": 0.035, "Re": 0.026, "O": 0.058}, "rms_displacement_by_axis_at_298_K_Å": {"In": {"c": 0.073, "perpendicular to c": 0.083}, "Re": {"c": 0.058, "perpendicular to c": 0.058}, "O": {"c": 0.081, "perpendicular to c": 0.099}}}, "ground_state": {"method": "r²SCAN", "program": "dft", "energy_above_hull_meV_per_atom": 43, "magnetic_order": "antiferromagnetic"}, "notes_on_the_results": {"notes": ["The optical frequencies at Γ are without the shift of the longitudinal modes, which takes none above the highest.", "The zone's boundary is listed only where a wave doubles the cell. The softest mode there has 76% of its kinetic energy on In and 24% on O, and moves the atoms mostly perpendicular to c.", "The forces are those of its calculated antiferromagnetic order at 0 K.", "The remaining notes are on the crystal's structure and ground state.", "Without a U, the gap in r²SCAN of a compound with moments on an open d shell can be several times too narrow."]}, "run_times": {"this_property": ["r²SCAN single point, 92 runs (spin-polarised): from 2.2 min (38 atoms, 144 k-points) to 6.2 min (76 atoms, 72 k-points) on 16 vCPUs (AMD EPYC), summing to 6.6 h.", "PBEsol+U single point, 2 runs (38 atoms, 3×3×3 k-mesh, spin-polarised): 14 to 19 s each on 4 vCPUs (AMD EPYC).", "PBEsol+U single point, 2 runs (38 atoms, spin-polarised): 14 s (80 k-points) and 19 s (128 k-points) on 16 vCPUs (AMD EPYC).", "PBEsol+U search for the lowest filling of the orbitals (38 atoms, 9 k-points, spin-polarised, light settings): 2.2 min on 4 vCPUs (AMD EPYC).", "PBEsol+U relaxation (38 atoms, 50 k-points, spin-polarised, 4 steps): 20 s on 16 vCPUs (AMD EPYC).", "PBEsol+U single point with band energies, 2 runs (38 atoms, 80 k-points, spin-polarised): 16 s (bands at 3 k-points) and 61 s (bands at 70 k-points) on 16 vCPUs (AMD EPYC).", "PBEsol+U DFPT permittivity and Born charges with their ground state (38 atoms, 80 k-points, 324-point k-mesh for the density and further k-points of its own for the field's response, spin-polarised): 5.6 min on 32 vCPUs (Intel Xeon).", "phonopy, phonon spectrum and thermal properties from given force constants (19 atoms): 4 s on 4 vCPUs (AMD EPYC).", "phonopy, phonon density of states from given force constants (19 atoms): 3 s on 4 vCPUs (AMD EPYC).", "phonopy, phonon dispersion from given force constants (19 atoms): 1 s on 4 vCPUs (AMD EPYC).", "Together these used 109 vCPU-hours."]}}